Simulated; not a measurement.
{"formula": "ZnO", "space_group": "P6_3mc", "property": "a dopant's or impurity's charge states, levels and formation energy", "of": {"defect": "Mn on Zn's site"}, "series": ["Guests on Zn's site in ZnO (P6_3mc)", "Mn on Zn's site in different crystals"], "results": {"r²SCAN": {"method": {"name": "r²SCAN supercell at one k-point, searched from several starting structures in PBEsol, corrected for its size, and set against HSE06's band edges, with the energies of the states that are stable or nearly so from a larger supercell of 140 atoms", "program": "VASP 6.6.1 for the supercells and the alignment of the band edges, and our DFT code for the host's permittivities, gap in HSE06 and competing phases, with our own scripts for the search, the relaxations and the size correction", "known_error": "As it's run here, against 45 measured levels of 3d metals on a site (19 in Si or Ge), this method was 0.21 eV off on average, or 17% of the gap (101% at worst), and mostly too high, where guessing mid-gap is 24% off. Any that it didn't find in the gap (8) count as at its edge. That missed our pass mark, since it often mistook the change from one guest to another. As it's run here, 30 levels of 3d metals were 0.19 eV from measured ones on average, or 22% of their mean depth, and mostly too high. Any that it didn't find in the gap (1) count as at its edge. The tests of the method as it's run here weren't blind: the calculation, and our rules for which values count, were refined after results on those cases had been seen, though nothing was fitted to them. With earlier builds and no larger supercell, a blind test passed our mark on 28 levels of Ti to Cu, nearly all in tetrahedral semiconductors, whose depths were 0.18 eV from measured ones on average (21% of the mean depth), though both in gaps of over 3.5 eV were 0.8 eV too high. Formation energies were checked only for 8 interstitial 3d metals in Si, and were 0.43 eV (16%) from measured ones on average, and mostly too low.", "formation_energies": "They are VASP's, all lowered by 0.07 eV, which is our DFT code's difference from it on single points at a charge of +1, each with its own elements. That is because VASP's PAW files here are lighter. At a charge of +3 the shifted energy still lies about 0.21 eV above our DFT code's."}, "values": {"host_band_gap_in_HSE06_eV": 2.54, "stable_charges": [3, 2, 1, 0], "transition_levels": [{"charges": "+3/+2", "above_valence_band_eV": 0.15, "below_conduction_band_eV": 2.39}, {"charges": "+2/+1", "above_valence_band_eV": 0.65, "below_conduction_band_eV": 1.89}, {"charges": "+1/0", "above_valence_band_eV": 1.41, "below_conduction_band_eV": 1.13}], "formation_energy_with_fermi_level_at_valence_band_top_eV": {"+3": -2.13, "+2": -1.98, "+1": -1.32, "0": 0.09}, "formation_energy_with_fermi_level_in_mid_gap_eV": -0.05, "growth_for_these_energies": {"favours_the_defect": "most", "chemical_potentials_from_elements_at_0_K_eV": {"Mn": -0.78, "Zn": -0.1}, "in_equilibrium_with": ["solid MnO from the Materials Project"]}, "unpaired_electrons": {"+3": 2, "+2": 3, "+1": 4, "0": 5}, "capture_of_a_carrier": {"charge_before": 0, "captures": "hole", "zero_phonon_line_eV": 1.41, "relaxation_energy_eV": null, "mean_phonon_energy_meV": null, "huang_rhys_factor": null, "classical_barrier_to_nonradiative_capture_eV": null, "emission_peak_if_radiative_eV": null, "emission_width_at_300_K_eV": null}}, "bader_charges": {"method": "Bader's partition of r²SCAN's density in our DFT code, on VASP's structures and spins, in units of e. They are usually much smaller than formal charges.", "by_the_cell's_charge": {"+3": {"guest": 1.97, "atom_that_it_replaces": 1.29, "nearest_neighbours": [{"element": "O", "count": 4, "mean_charge": -1.06, "in_the_perfect_crystal": -1.29}]}, "+2": {"guest": 1.87, "atom_that_it_replaces": 1.29, "nearest_neighbours": [{"element": "O", "count": 4, "mean_charge": -1.17, "in_the_perfect_crystal": -1.29}]}, "+1": {"guest": 1.71, "atom_that_it_replaces": 1.29, "nearest_neighbours": [{"element": "O", "count": 4, "mean_charge": -1.26, "in_the_perfect_crystal": -1.29}]}, "0": {"guest": 1.43, "atom_that_it_replaces": 1.29, "nearest_neighbours": [{"element": "O", "count": 4, "mean_charge": -1.32, "in_the_perfect_crystal": -1.29}]}}}, "second_code": {"method": "Our DFT code repeated the stable states in r²SCAN as single points on VASP's structures and spins, with its own PAW files and its own energies of the elements. It then searched each for a lower electronic state, with the spin free and the atoms held. The structures, the band edges, any change in a larger supercell and any hydrogen-like estimate are taken from the first calculation, so those aren't checked.", "levels_above_valence_band": {"(+3/+2)": {"VASP_eV": 0.15, "dft_eV": 0.27, "difference_as_percent_of_the_gap": 4.6}, "(+2/+1)": {"VASP_eV": 0.65, "dft_eV": 0.74, "difference_as_percent_of_the_gap": 3.5}, "(+1/0)": {"VASP_eV": 1.41, "dft_eV": 1.49, "difference_as_percent_of_the_gap": 3.0}}, "formation_energy_from_the_elements_in_mid_gap": {"VASP_eV": -0.67, "dft_eV": -0.73, "difference_as_percent": -9.8}, "search_by_charge": {"+3": "It found no state more than 0.05 eV lower.", "+2": "It found no state more than 0.05 eV lower.", "+1": "It found no state more than 0.05 eV lower.", "0": "It found no state more than 0.05 eV lower."}}}, "HSE06": {"method": {"name": "HSE06 supercell at one k-point, with the atoms relaxed from where r²SCAN left them after a search in PBEsol, and corrected for its size, with r²SCAN's changes of energy in a larger supercell of 140 atoms", "program": "Our DFT code, after the semilocal runs in VASP 6.6.1, with our own scripts for the search, the relaxations and the size correction", "known_error": "As it's run here, against 45 measured levels of 3d metals on a site (19 in Si or Ge), this method was 0.18 eV off on average, or 16% of the gap (101% at worst), where guessing mid-gap is 24% off. Any that it didn't find in the gap (7) count as at its edge. That missed our pass mark, since it often mistook the change from one guest to another. As it's run here, 30 levels of 3d metals were 0.18 eV from measured ones on average, or 21% of their mean depth. Any that it didn't find in the gap (5) count as at its edge. The tests of the method as it's run here weren't blind: the calculation, and our rules for which values count, were refined after results on those cases had been seen, though nothing was fitted to them."}, "values": {"host_band_gap_eV": 2.54, "stable_charges": [2, 1, 0], "transition_levels": [{"charges": "+2/+1", "above_valence_band_eV": 0.19, "below_conduction_band_eV": 2.35}, {"charges": "+1/0", "above_valence_band_eV": 1.11, "below_conduction_band_eV": 1.43}], "capture_of_a_carrier": {"charge_before": 1, "captures": "electron", "zero_phonon_line_eV": 1.43, "relaxation_energy_eV": 1.29, "mean_phonon_energy_meV": 71, "huang_rhys_factor": 18.3, "classical_barrier_to_nonradiative_capture_eV": 0.0, "emission_peak_if_radiative_eV": null, "emission_width_at_300_K_eV": null}}}, "DD-RSH-CAM": {"method": {"name": "DD-RSH-CAM supercell at one k-point, with the atoms relaxed from where r²SCAN left them after a search in PBEsol, and corrected for its size, with r²SCAN's changes of energy in a larger supercell of 140 atoms", "program": "Our DFT code, after the semilocal runs in VASP 6.6.1, with our own scripts for the search, the relaxations and the size correction", "known_error": "As it's run here, against 42 measured levels of 3d metals on a site (19 in Si or Ge), this method was 0.23 eV off on average, or 19% of the gap (89% at worst), where guessing mid-gap is 24% off. Any that it didn't find in the gap (7) count as at its edge. That missed our pass mark, since it often mistook the change from one guest to another. It gave no value for 3 more. As it's run here, 27 levels of 3d metals were 0.44 eV from measured ones on average, or 51% of their mean depth. We count that as a miss. Any that it didn't find in the gap (7) count as at its edge. It gave no value for 3 more, which may be the harder ones. The tests of the method as it's run here weren't blind: the calculation, and our rules for which values count, were refined after results on those cases had been seen, though nothing was fitted to them."}, "values": {"host_band_gap_eV": 3.94, "stable_charges": [2, 1, 0], "transition_levels": [{"charges": "+2/+1", "above_valence_band_eV": 0.4, "below_conduction_band_eV": 3.54}, {"charges": "+1/0", "above_valence_band_eV": 1.63, "below_conduction_band_eV": 2.31}], "capture_of_a_carrier": {"charge_before": 1, "captures": "electron", "zero_phonon_line_eV": 2.31, "relaxation_energy_eV": 1.41, "mean_phonon_energy_meV": 74, "huang_rhys_factor": 19.0, "classical_barrier_to_nonradiative_capture_eV": 0.14, "emission_peak_if_radiative_eV": 0.9, "emission_width_at_300_K_eV": 0.8}}}}, "agreement": "The functionals r²SCAN, HSE06 and DD-RSH-CAM agree that this defect can turn positive (a donor level), but not on its charges: in r²SCAN it is stable at a charge of +3, +2, +1 and 0; in HSE06 and DD-RSH-CAM at +2, +1 and 0. A level counts here however deep it is, and needn't dope the crystal. Of the levels that can be compared, (+2/+1) differs most: r²SCAN, HSE06 and DD-RSH-CAM put it 26%, 7% and 10% of the way up their gaps, and differ by 19% of the gap. These results aren't independent: the hybrids start from r²SCAN's structures and spins, or from each other's, and try no other charge, and r²SCAN takes HSE06's band edges.", "formation_energy_from_the_elements_in_mid_gap": {"about": "The guest comes from its element at 0 K, and any atom that it replaces returns to its own, so no compound limits their chemical potentials. The Fermi level is in the middle of HSE06's gap, and each method has its own lowest charge there. The elements have r²SCAN's structures and magnetic orders in each method, but for weak moments and moves worth under 0.05 eV, and any change that r²SCAN found in a larger supercell is added in each. Unless it's noted otherwise, the r²SCAN and rev-vdW-DF2 values are VASP's, shifted by our DFT code's difference from it on single points in r²SCAN. The HSE06 value comes from the same code and supercells as its levels, with no dispersion forces. The rev-vdW-DF2 value comes from single points in VASP on r²SCAN's structures and spins, at each charge within 0.5 eV of the lowest in r²SCAN. HSE06's and rev-vdW-DF2's formation energies haven't been checked against measurements. The charge in mid-gap is +1 in r²SCAN, 0 in HSE06, +1 in rev-vdW-DF2. HSE06's value rests on elemental Mn, and a hybrid is poorly suited to a magnetic metal.", "r²SCAN": {"program": "VASP, shifted towards our DFT code", "charge": 1, "energy_eV": -0.73}, "HSE06": {"program": "our DFT code", "charge": 0, "energy_eV": -1.11, "by_charge_with_fermi_level_at_valence_band_top_eV": {"+2": -2.41, "+1": -2.22, "0": -1.11}}, "rev-vdW-DF2": {"program": "VASP, shifted towards our DFT code", "charge": 1, "energy_eV": -0.3}, "agreement": {"on_the_sign": "they agree", "spread_eV": 0.81, "spread_as_percent_of_the_mean_size": 114}}, "explaining_quantities": {"about": "These are for the first supercell, and the charges that came out stable, except those whose energy is only an estimate. Each functional relaxes from the last one's structure, and stops once it's predicted to gain under 8 meV more (16 in r²SCAN, after its first step), so distances may be a few hundredths of an Å off its own minimum, or still the last one's. One k-point can split bonds that should be equal, by as much as 6% for a soft centre in a narrow gap, and so a splitting of that size doesn't show a real distortion. A guest's move off its site may be false too. Orbitals are Kohn–Sham ones at the supercell's one k-point, which misses the band edges, and count from that functional's own valence-band top with no correction for the cell's charge, so they aren't transition levels. The nearest atoms needn't all be bonded.", "host_band_edges_on_r²SCAN's_structure_with_the_mean_potentials_aligned": {"r²SCAN": {"valence_band_top_eV": 0.0, "conduction_band_bottom_eV": 1.23}, "HSE06": {"valence_band_top_eV": -0.91, "conduction_band_bottom_eV": 1.63}}, "host_static_permittivity_in_r²SCAN_principal_values": [8.8, 8.8, 9.7], "r²SCAN": {"moments_and_shares": "within VASP's atomic spheres", "nearest_atoms_of_the_replaced_atom_Å": {"O": [1.97, 1.97, 1.97, 1.98]}, "by_charge": {"+3": {"nearest_atoms_Å": {"O": [1.73, 1.73, 1.74, 1.74]}, "guest_off_its_site_Å": 0.01, "largest_move_of_a_host_atom_Å": 0.25, "the_cell's_moment_μB": 2, "moment_on_the_guest_μB": 1.89, "highest_filled_orbital": {"eV": -0.19, "percent_on_the_guest": 0}, "lowest_empty_orbital": {"eV": 0.42, "percent_on_the_guest": 58}}, "+2": {"nearest_atoms_Å": {"O": [1.8, 1.81, 1.83, 1.85]}, "guest_off_its_site_Å": 0.06, "largest_move_of_a_host_atom_Å": 0.23, "the_cell's_moment_μB": 3, "moment_on_the_guest_μB": 2.84, "highest_filled_orbital": {"eV": -0.19, "percent_on_the_guest": 0}, "lowest_empty_orbital": {"eV": 0.48, "percent_on_the_guest": 57}}, "+1": {"nearest_atoms_Å": {"O": [1.9, 1.91, 1.93, 1.93]}, "guest_off_its_site_Å": 0.04, "largest_move_of_a_host_atom_Å": 0.14, "the_cell's_moment_μB": 4, "moment_on_the_guest_μB": 3.68, "highest_filled_orbital": {"eV": 0.14, "percent_on_the_guest": 47}, "lowest_empty_orbital": {"eV": 0.74, "percent_on_the_guest": 60}}, "0": {"nearest_atoms_Å": {"O": [2.03, 2.04, 2.04, 2.04]}, "guest_off_its_site_Å": 0.01, "largest_move_of_a_host_atom_Å": 0.07, "the_cell's_moment_μB": 5, "moment_on_the_guest_μB": 4.43, "highest_filled_orbital": {"eV": 0.82, "percent_on_the_guest": 63}, "lowest_empty_orbital": {"eV": 2.15, "percent_on_the_guest": 2}}}}, "HSE06": {"moments_and_shares": "Hirshfeld's and Voronoi's, in our DFT code", "nearest_atoms_of_the_replaced_atom_Å": {"O": [1.97, 1.97, 1.97, 1.98]}, "by_charge": {"+2": {"nearest_atoms_Å": {"O": [1.76, 1.77, 1.82, 1.82]}, "guest_off_its_site_Å": 0.06, "largest_move_of_a_host_atom_Å": 0.26, "the_cell's_moment_μB": 3, "moment_on_the_guest_μB": 2.76, "highest_filled_orbital": {"eV": -0.21, "percent_on_the_guest": 0}, "lowest_empty_orbital": {"eV": 1.98, "percent_on_the_guest": 54}}, "+1": {"nearest_atoms_Å": {"O": [1.87, 1.88, 1.9, 1.91]}, "guest_off_its_site_Å": 0.04, "largest_move_of_a_host_atom_Å": 0.15, "the_cell's_moment_μB": 4, "moment_on_the_guest_μB": 3.62, "highest_filled_orbital": {"eV": -0.05, "percent_on_the_guest": 22}, "lowest_empty_orbital": {"eV": 2.41, "percent_on_the_guest": 61}}, "0": {"nearest_atoms_Å": {"O": [2.03, 2.03, 2.03, 2.04]}, "guest_off_its_site_Å": 0.0, "largest_move_of_a_host_atom_Å": 0.06, "the_cell's_moment_μB": 5, "moment_on_the_guest_μB": 4.52, "highest_filled_orbital": {"eV": 0.66, "percent_on_the_guest": 49}, "lowest_empty_orbital": {"eV": 3.42, "percent_on_the_guest": 1}}}}, "DD-RSH-CAM": {"moments_and_shares": "Hirshfeld's and Voronoi's, in our DFT code", "nearest_atoms_of_the_replaced_atom_Å": {"O": [1.97, 1.97, 1.97, 1.98]}, "by_charge": {"+2": {"nearest_atoms_Å": {"O": [1.76, 1.76, 1.81, 1.82]}, "guest_off_its_site_Å": 0.07, "largest_move_of_a_host_atom_Å": 0.28, "the_cell's_moment_μB": 3, "moment_on_the_guest_μB": 3.05, "highest_filled_orbital": {"eV": -0.23, "percent_on_the_guest": 0}, "lowest_empty_orbital": {"eV": 3.27, "percent_on_the_guest": 50}}, "+1": {"nearest_atoms_Å": {"O": [1.88, 1.88, 1.9, 1.91]}, "guest_off_its_site_Å": 0.04, "largest_move_of_a_host_atom_Å": 0.14, "the_cell's_moment_μB": 4, "moment_on_the_guest_μB": 3.72, "highest_filled_orbital": {"eV": -0.19, "percent_on_the_guest": 2}, "lowest_empty_orbital": {"eV": 4.12, "percent_on_the_guest": 64}}, "0": {"nearest_atoms_Å": {"O": [2.03, 2.03, 2.03, 2.05]}, "guest_off_its_site_Å": 0.0, "largest_move_of_a_host_atom_Å": 0.07, "the_cell's_moment_μB": 5, "moment_on_the_guest_μB": 4.62, "highest_filled_orbital": {"eV": 0.3, "percent_on_the_guest": 30}, "lowest_empty_orbital": {"eV": 4.83, "percent_on_the_guest": 1}}}}}, "structure": {"host": {"relaxed_in": "r²SCAN", "relaxed_by": "our DFT code", "cell": {"a": 3.235, "c": 5.212}, "sites": [["Zn", "2b", "1/3", "2/3", 0], ["O", "2b", "1/3", "2/3", 0.3796]], "starting_structure": "a measured one from the Crystallography Open Database"}, "defect_in_r²SCAN": {"supercell_vectors_Å": [[9.706, 0.0, 0.0], [4.853, 8.406, 0.0], [0.0, 0.0, 10.423]], "the_16_nearest_atoms_from_the_guest_by_charge_Å": {"+3": [["O", 0.0, -0.01, 1.73], ["O", 1.44, -0.81, -0.55], ["O", 0.02, 1.64, -0.56], ["O", -1.43, -0.82, -0.55], ["O", 0.0, -0.01, -3.22], ["Zn", 0.0, 1.87, -2.71], ["Zn", 1.62, -0.94, -2.71], ["Zn", 0.0, 1.97, 2.64], ["Zn", 1.71, -0.99, 2.64], ["Zn", -3.3, 0.05, 0.01], ["Zn", -1.63, -0.94, -2.71], ["Zn", -1.6, -2.89, 0.01], ["Zn", -1.72, -0.99, 2.64], ["Zn", 1.71, 2.85, 0.01], ["Zn", -1.69, 2.86, 0.02], ["Zn", 1.63, -2.89, 0.02]], "+2": [["O", -0.03, 0.03, 1.8], ["O", -1.47, -0.9, -0.54], ["O", -0.08, 1.77, -0.49], ["O", 1.47, -0.97, -0.55], ["O", -0.02, -0.01, -3.16], ["Zn", -0.05, 1.86, -2.59], ["Zn", 1.59, -0.99, -2.63], ["Zn", 3.23, -0.02, 0.04], ["Zn", 1.62, 2.82, 0.07], ["Zn", -1.64, -0.97, -2.64], ["Zn", 1.62, -0.98, 2.67], ["Zn", -0.05, 1.93, 2.66], ["Zn", -3.29, -0.01, 0.04], ["Zn", -1.7, -0.98, 2.67], ["Zn", -1.63, -2.89, 0.05], ["Zn", 1.58, -2.91, 0.05]], "+1": [["O", -0.11, 1.82, -0.54], ["O", 1.52, -1.0, -0.55], ["O", -1.57, -0.9, -0.65], ["O", 0.06, 0.04, 1.93], ["O", -0.03, -0.02, -3.18], ["Zn", -0.06, 1.85, -2.59], ["Zn", 1.58, -0.98, -2.59], ["Zn", 3.22, -0.03, 0.04], ["Zn", -1.6, -0.92, 2.64], ["Zn", 1.58, 2.81, 0.04], ["Zn", -1.63, -2.82, 0.02], ["Zn", -3.26, 0.0, 0.02], ["Zn", 1.64, -0.97, 2.65], ["Zn", -0.02, 1.91, 2.65], ["Zn", -1.67, -0.96, -2.65], ["Zn", 1.58, -2.9, 0.06]], "0": [["O", 1.67, -0.96, -0.66], ["O", -0.01, 1.93, -0.66], ["O", -1.68, -0.96, -0.65], ["O", -0.02, -0.01, 2.04], ["Zn", 1.61, -0.95, 2.62], ["Zn", -0.02, 1.87, 2.62], ["Zn", 1.61, -0.95, -2.63], ["Zn", -0.02, 1.87, -2.63], ["O", -0.02, -0.01, -3.23], ["Zn", -1.65, -0.95, -2.62], ["Zn", -1.65, -0.95, 2.62], ["Zn", 1.61, -2.81, 0.0], ["Zn", 3.24, 0.0, 0.0], ["Zn", 1.62, 2.81, 0.0], ["Zn", -1.63, 2.81, 0.0], ["Zn", -1.63, -2.81, 0.0]]}}}, "notes": {"on all the methods": ["Charges from +3 to −1 were calculated, in a supercell of 72 atoms whose images lie 9.7 Å apart. There, at one mean-value k-point, away from Γ, VASP relaxed 52 defect structures with PBEsol, and then, with r²SCAN, the best at each charge that the defect held. A relaxation stops, often at its first step in the second functional, once it is predicted to gain under 4 meV more in the first or 8 meV in the second (16 after its first step), and that gain is counted. One that runs out of steps may have up to 50 meV left. The size correction (after Kumagai and Oba) uses a static permittivity of 8.8 to 9.7 by axis. Of the structures in PBEsol, 24 began from random distortions, at charges of +3, +2, +1 and 0. Where PBEsol left other forms near the best there, the lowest few were relaxed in r²SCAN too. That stage found no clearly lower state that is counted.", "Only the nearest neighbours are listed, so longer bonds may be left out.", "Every value leaves out spin–orbit coupling, which in r²SCAN narrows the host's gap by 0.02 eV (2%).", "The host was relaxed with its symmetry kept. On a coarser k-mesh that both codes took, VASP's gap with the supercell's PAW files differs from our DFT code's in HSE06 by −0.058 eV (−2.3%), and in DD-RSH-CAM by −0.083 eV (−2.1%). The conduction-band bottom is set by our DFT code's gap, so depths below it from VASP's cells would change by as much against VASP's own.", "DD-RSH-CAM's share of exact exchange comes from the electronic permittivity in r²SCAN, and wasn't made self-consistent. Fitted to the screening in the random-phase approximation on r²SCAN's bands, its inverse range is 1.40 Å⁻¹.", "The search can still miss a lower structure. In 91 settled defects of a random sample, twelve further random starting structures at each charge that they held lowered the least energy at some Fermi level by over 0.1 eV in 11, in r²SCAN's first supercell. The median of those falls was 0.4 eV (17% of the gap), and the largest 1.9 eV. Counting unstable charges too, 27 of 424 states fell by over 0.1 eV. This record's values include no such further random structures.", "To scale any error here, 0.1 eV is 3.9% of this crystal's gap in HSE06. The tests and other runs of ours that the methods' notes cite mostly used earlier builds of the programs."], "on r²SCAN": ["Aligned by the mean electrostatic potential, HSE06's valence-band top lies 0.92 eV below r²SCAN's, and its conduction-band bottom 0.40 eV above r²SCAN's, whose gap is 1.23 eV with the supercell's settings. Unless it is said below, a deep level stays put while those edges move, so its depth changes by that edge's shift.", "With r²SCAN, VASP also relaxed the states that are stable or nearly so in a larger supercell, of 140 atoms whose images lie 12.4 Å apart, and corrected them likewise. That changed their energies by −0.17 eV at +3, −0.03 eV at +2, +0.01 eV at +1 and 0.00 eV at 0. The results include those changes, while the structures and the relaxation that follows a capture are the first cell's. Any other charge takes the change of the nearest one that was repeated. Counting from the valence-band top, the first cell alone gave (+3/+2) at 0.02 eV; (+2/+1) at 0.61 eV; (+1/0) at 1.42 eV. A still larger cell might move (+3/+2) by up to as much again, either way.", "At a charge of +3, with two unpaired electrons and 93% of the atoms' spin on one Mn, it has 4 O at 1.73 Å, where Zn had 4 O at 1.97 Å. At a charge of +2, with three unpaired electrons and 94% of the atoms' spin on one Mn, it has 4 O at 1.80 to 1.85 Å, where Zn had 4 O at 1.97 Å. At a charge of +1, with four unpaired electrons and 96% of the atoms' spin on one Mn, it has 4 O at 1.92 Å, where Zn had 4 O at 1.97 Å. At a charge of 0, with five unpaired electrons and 95% of the atoms' spin on one Mn, it has 4 O at 2.04 Å, where Zn had 4 O at 1.97 Å.", "At a charge of 0 the defect can capture a hole from the valence-band top, which frees 1.41 eV. The atoms then move, by 2.3 amu^½ Å in mass-weighted distance. Any error in HSE06's gap passes into these energies. With the atoms held, the captured hole's level lies near its band as the supercell's own run has that, which needn't be at the edge from which these energies count. So it may be mixed with that band's states, which would weaken the forces, and the relaxation energy, the phonons' energy, the Huang–Rhys factor, the barrier and any emission aren't settled. This isn't the light of a transition within Mn's own d or f shells, which wasn't calculated. In our tests of an earlier version of this method in GaN, emission peaks were 0.15 to 0.9 eV too low, or 4 to 26% of its gap.", "Where Mn has a partly filled d or f shell, its levels are less sure, since r²SCAN misplaces such a shell. That near the valence-band top, and at so high a charge, (+3/+2) may not lie in the gap at all, given the error of the correction for the cell's size.", "O₂ is taken as no richer than at 1000 K and 1 bar, and all else is at 0 K. With the Fermi level less than 1.32 eV above the valence-band top its energy is below zero, so it would form until it had pushed the Fermi level back.", "The size correction reaches 2.2 eV in the first supercell, so the energy at a charge of +3 is less sure. The level (+3/+2) lies inside r²SCAN's own valence band, and would leave the gap if it moved with that edge to HSE06's. The level (+2/+1) lies inside r²SCAN's own valence band, and would leave the gap if it moved with that edge to HSE06's. HSE06 often makes so wide a gap too narrow, by a few tenths of an eV or, in the widest, by over 2 eV, so levels may lie further from one edge or both than is given, and one just inside the true gap may be missed. The edges' error also passes into the formation energies of charged states, and of those with a shallow or localised carrier.", "The chemical potentials rest on energies at 0 K in r²SCAN, by our DFT code, of the elements, the host and any competing phases, each relaxed within its symmetry and searched for lower magnetic states in small cells. Those phases were picked from lists of known and predicted crystals by earlier calculations and learned potentials' estimates, so one may have been missed. Unmeasured cells that seem to be only the host with a little of the guest weren't counted.", "The formation energy depends only on the difference between the two chemical potentials, and other pairs may give the same."], "on HSE06": ["Our DFT code then relaxed the perfect cell and four of the defect's structures in HSE06, on the same lattice. The perfect cell's atoms moved by up to 0.01 Å, which gained 0.00 eV, and the defect's structures were given the same moves beforehand. The valence-band top and the gap of 2.54 eV are HSE06's by our DFT code for the crystal's own cell, whose atoms were relaxed likewise, but on a k-mesh and with its symmetry kept. That hardly changed the gap.", "At each structure's end our DFT code searched for a lower electronic state, with the net spin free. The atoms were held in that search, so it can miss a state that is lower only once they have moved. For the states that count it found none more than 0.03 eV lower.", "With r²SCAN, VASP also relaxed the states that are stable or nearly so in a larger supercell, of 140 atoms whose images lie 12.4 Å apart, and corrected them likewise. That changed their energies by −0.17 eV at +3, −0.03 eV at +2, +0.01 eV at +1 and 0.00 eV at 0. HSE06 wasn't run in that cell, and its energies at those charges are given the same changes. A still larger cell might move a level by up to as much again, either way. Any other charge takes the change of the nearest one that was repeated.", "As the Fermi level rises through the gap, the defect's charge goes from +2 to +1, then 0. (+2/+1) lies 0.19 eV above the valence-band top and 2.35 eV below the conduction-band bottom. (+1/0) lies 1.11 eV above the valence-band top and 1.43 eV below the conduction-band bottom. No negative state was found to be stable in the gap.", "Counting from the valence-band top, the study from r²SCAN's energies, in the same gap, has (+3/+2) at 0.15 eV; (+2/+1) at 0.65 eV; (+1/0) at 1.41 eV.", "At a charge of +2, with three unpaired electrons and 91% of the atoms' spin on one Mn, it has 4 O at 1.76 to 1.82 Å, where Zn had 4 O at 1.97 Å. At a charge of +1, with four unpaired electrons and 90% of the atoms' spin on one Mn, it has 4 O at 1.87 to 1.91 Å, where Zn had 4 O at 1.97 Å. At a charge of 0, with five unpaired electrons and 91% of the atoms' spin on one Mn, it has 4 O at 2.03 Å, where Zn had 4 O at 1.97 Å.", "The defect's own relaxation in HSE06 gained 0.11 eV at +3, 0.06 eV at +2, 0.02 eV at +1 and 0.00 eV at 0.", "At a charge of +1 the defect can capture an electron from the conduction-band bottom, which frees 1.43 eV. The atoms then move, by 2.3 amu^½ Å in mass-weighted distance, and give 1.29 eV to phonons, so the emission peaks at 0.14 eV. Of that relaxation, 0.25 eV is the correction for the cell's size, mostly for the ions' polarisation beyond it. The motion and its forces are only those within the cell. By the forces that set off that motion, the phonons' mean energy is 71 meV, and so the Huang–Rhys factor is 18. That makes the band 0.71 eV wide at half its height in the cold, and 0.76 eV at 300 K. The two states' parabolas cross 0.00 eV up, which is the classical barrier to capture without light. Any error in HSE06's gap passes into these energies. Stiff modes rule the phonons' mean energy, so the Huang–Rhys factor is a lower bound. This isn't the light of a transition within Mn's own d or f shells, which wasn't calculated. By these energies so much of what the capture frees goes to phonons that it would hardly give light, so its peak and width are only for information. This hybrid's light, as it's calculated here, wasn't checked against measurement.", "Where Mn has a partly filled d or f shell, its levels are less sure, since its starting structures and spins come from semilocal functionals, and a hybrid too can misplace such a shell. That near the valence-band top, and at so high a charge, (+2/+1) may not lie in the gap at all, given the error of the correction for the cell's size.", "HSE06 often makes so wide a gap too narrow, by a few tenths of an eV or, in the widest, by over 2 eV, so levels may lie further from one edge or both than is given, and one just inside the true gap may be missed."], "on DD-RSH-CAM": ["Our DFT code then relaxed the perfect cell and four of the defect's structures in DD-RSH-CAM, on the same lattice. The perfect cell's atoms moved by up to 0.01 Å, which gained 0.01 eV, and the defect's structures were given the same moves beforehand. The valence-band top and the gap of 3.94 eV are DD-RSH-CAM's by our DFT code for the crystal's own cell, whose atoms were relaxed likewise, but on a k-mesh and with its symmetry kept. That hardly changed the gap. DD-RSH-CAM's share of exact exchange falls from 100% at short range to 23% at long range, which is the inverse of the crystal's electronic permittivity, and is half way between at 0.3 Å.", "At each structure's end our DFT code searched for a lower electronic state, with the net spin free. The atoms were held in that search, so it can miss a state that is lower only once they have moved. For the states that count it found none more than 0.03 eV lower.", "With r²SCAN, VASP also relaxed the states that are stable or nearly so in a larger supercell, of 140 atoms whose images lie 12.4 Å apart, and corrected them likewise. That changed their energies by −0.17 eV at +3, −0.03 eV at +2, +0.01 eV at +1 and 0.00 eV at 0. DD-RSH-CAM wasn't run in that cell, and its energies at those charges are given the same changes. A still larger cell might move a level by up to as much again, either way. Any other charge takes the change of the nearest one that was repeated.", "As the Fermi level rises through the gap, the defect's charge goes from +2 to +1, then 0. (+2/+1) lies 0.40 eV above the valence-band top and 3.54 eV below the conduction-band bottom. (+1/0) lies 1.63 eV above the valence-band top and 2.31 eV below the conduction-band bottom. No negative state was found to be stable in the gap.", "Counting from the valence-band top, the study from r²SCAN's energies, in HSE06's gap of 2.5 eV, has (+3/+2) at 0.15 eV; (+2/+1) at 0.65 eV; (+1/0) at 1.41 eV. That puts (+3/+2) 2.39 eV, (+2/+1) 1.89 eV and (+1/0) 1.13 eV below HSE06's conduction-band bottom.", "At a charge of +2, with three unpaired electrons and 92% of the atoms' spin on one Mn, it has 4 O at 1.76 to 1.82 Å, where Zn had 4 O at 1.97 Å. At a charge of +1, with four unpaired electrons and 93% of the atoms' spin on one Mn, it has 4 O at 1.88 to 1.91 Å, where Zn had 4 O at 1.97 Å. At a charge of 0, with five unpaired electrons and 92% of the atoms' spin on one Mn, it has 4 O at 2.04 Å, where Zn had 4 O at 1.97 Å.", "The defect's own relaxation in DD-RSH-CAM gained 0.13 eV at +3, 0.10 eV at +2, 0.04 eV at +1 and 0.00 eV at 0.", "At a charge of +1 the defect can capture an electron from the conduction-band bottom, which frees 2.31 eV. The atoms then move, by 2.2 amu^½ Å in mass-weighted distance, and give 1.41 eV to phonons, so the emission peaks at 0.90 eV. Of that relaxation, 0.27 eV is the correction for the cell's size, mostly for the ions' polarisation beyond it. The motion and its forces are only those within the cell. By the forces that set off that motion, the phonons' mean energy is 74 meV, and so the Huang–Rhys factor is 19. That makes the band 0.76 eV wide at half its height in the cold, and 0.80 eV at 300 K. The two states' parabolas cross 0.14 eV up, which is the classical barrier to capture without light. Any error in DD-RSH-CAM's gap passes into these energies. Stiff modes rule the phonons' mean energy, so the Huang–Rhys factor is a lower bound. This isn't the light of a transition within Mn's own d or f shells, which wasn't calculated. This hybrid's light, as it's calculated here, wasn't checked against measurement.", "Where Mn has a partly filled d or f shell, its levels are less sure, since its starting structures and spins come from semilocal functionals, and a hybrid too can misplace such a shell.", "In our tests on oxides of Zn, Cd or main-group metals, DD-RSH-CAM's gap was usually wider than the measured one, in nine of them by 0.7 eV on average. So this gap may be too wide, and levels may lie nearer one edge or both than is given."]}, "run_times": ["HSE06 single point, with a search for lower states, in our DFT code (72 atoms): 217 s on 8 vCPUs (AMD EPYC).", "HSE06 relaxation, with a search for lower states, in our DFT code (72 atoms): 137 s on 8 vCPUs (AMD EPYC).", "HSE06 band edges of the host in our DFT code (4 atoms): 7 s on 16 vCPUs (AMD EPYC).", "HSE06 relaxation of the host's own cell in our DFT code (4 atoms): 24 s on 8 vCPUs (Intel Xeon).", "HSE06 band edges of the host in our DFT code (4 atoms): 31 s on 8 vCPUs (Intel Xeon).", "HSE06 relaxation, with a search for lower states, in our DFT code, 4 runs (72 atoms): 24 to 32 s each on one H200.", "DD-RSH-CAM single point, with a search for lower states, in our DFT code (72 atoms): 311 s on 8 vCPUs (AMD EPYC).", "DD-RSH-CAM relaxation, with a search for lower states, in our DFT code (72 atoms): 222 s on 8 vCPUs (AMD EPYC).", "DD-RSH-CAM band edges of the host in our DFT code (4 atoms): 9 s on 16 vCPUs (AMD EPYC).", "DD-RSH-CAM relaxation of the host's own cell in our DFT code (4 atoms): 46 s on 8 vCPUs (Intel Xeon).", "DD-RSH-CAM band edges of the host in our DFT code (4 atoms): 44 s on 8 vCPUs (Intel Xeon).", "DD-RSH-CAM relaxation, with a search for lower states, in our DFT code, 4 runs (72 atoms): 29 to 61 s each on one H200.", "HSE06 single point, with a search for lower states, in our DFT code (72 atoms): 20 s on one H200.", "DD-RSH-CAM single point, with a search for lower states, in our DFT code (72 atoms): 26 s on one H200.", "HSE06 single point of a reference in our DFT code, 2 runs (2 to 29 atoms): 28 to 1,838 s each on 8 vCPUs (AMD EPYC).", "r²SCAN single point, with a search for lower states, in our DFT code, 5 runs (72 atoms): 30 to 84 s each on 8 vCPUs (AMD EPYC).", "r²SCAN single point of a reference in our DFT code, 2 runs (2 to 29 atoms): 6 to 104 s each on 8 vCPUs (AMD EPYC)."]}